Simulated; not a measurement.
{"formula": "MgAgAu2Zn", "space_group": "P2_1/m", "property": "optical response and colour of a metal", "method": {"name": "r²SCAN", "program": "dft", "known_error": "In our tests on 21 metals, its reflectance near 633 nm missed the measured one by 4 percentage points in the median, but by 19 to 28 in copper, TiN and AuAl₂, and in an earlier test by 38 in VN."}, "notes": ["The spectrum is that of independent particles, without local fields or spin–orbit coupling. The free electrons' damping isn't calculated, but taken as 0.1 eV. The transitions between bands are smeared by 0.1 eV, and their lifetimes, which would smooth peaks and dips, are left out.", "A reflectance is a flat surface's at normal incidence, and the colour is that of its mirror reflection in daylight. They and ε are means over polarisations. The film is free-standing and has that mean ε, and the sunlight is AM1.5G. The sphere is far smaller than the wavelength, and a value for a range is a mean over photon energy.", "r²SCAN puts the filled d bands of Ag and Au too high, so any transitions from them begin too low, in a true metal by some tenths of an eV.", "The lowest plasmon is taken as the first energy at which ε₁ rises through zero with an ε₂ under 2, or under 5 if that zero is sharp."], "values": {"unscreened_plasma_energy_of_free_electrons_eV": 6.67, "least_unscreened_plasma_energy_over_polarisations_eV": 5.86, "polarisation_of_plasmon_and_onset": "in the direction in which the crystal conducts best", "lowest_plasmon_eV": null, "interband_onset_eV": null, "reflectance_percent": {"450 nm": 70, "550 nm": 74, "633 nm": 77, "650 nm": 78}, "permittivity_at_633_nm": {"ε1": -17, "ε2": 13}, "interband_ε2": {"0.5 eV": 129, "0.75 eV": 71, "1 eV": 40, "1.25 eV": 25, "1.5 eV": 18, "2 eV": 12, "3 eV": 6.2, "5 eV": 3.7}, "plasmonic_quality_−ε1/ε2_at_633_nm": 1.4, "colour_CIELAB": {"L*": 89, "a*": 0, "b*": 4, "C*": 4}, "sunlight_absorbed_by_an_opaque_piece_percent": 20, "daylight_through_a_10_nm_film_percent": 29, "width_of_hyperbolic_range_eV": 0.0, "absorption_of_a_small_sphere_in_water_um2_per_um3": {"400 to 700 nm": 19, "700 to 1350 nm": 2.2}, "mean_interband_ε2_from_800_to_2500_nm": 50}, "structure": {"cell": {"a": 5.985, "b": 4.2, "c": 6.707, "beta": 96.15}, "sites": [["Mg", "2e", 0.06, 0.25, 0.3316], ["Ag", "2e", 0.255, 0.25, 0.7638], ["Au", "2e", 0.6653, 0.25, 0.5184], ["Au", "2e", 0.8222, 0.25, 0.9361], ["Zn", "2e", 0.4638, 0.25, 0.1475]], "relaxed_in": "r²SCAN", "starting_structure": "a calculated one from the Alexandria database"}, "ground_state": {"method": "r²SCAN", "program": "dft", "energy_above_hull_meV_per_atom": 44, "magnetic_order": "none"}, "notes_on_the_results": {"notes": ["The free electrons' plasma energy is 6.67 eV (7.1 at 40° from a, 7.0 along b and 5.9 at 34° from c). The plasmon is given for light polarised in the direction in which the crystal conducts best. That polarisation's ε₁ first rises through zero at 7.76 eV, but with an ε₂ of 2.5 that is too damped to count as a plasmon. With such a loss a zero counts only if its width is under a fifth of its energy, and this one's width is more than that energy. That polarisation has no plasmon up to 22 eV.", "For light polarised in the direction in which the crystal conducts best, the ε₂ of the transitions between bands is already over 1 at 0.3 eV, the lowest energy that is looked at, so no onset is given.", "At 633 nm, depending on the polarisation, the reflectance runs from 74 to 80%, a contrast of 5 points by the unrounded values.", "The absorption of a small sphere of it in water has no strong, clear peak between 0.5 and 5 eV, but rises to 122 μm² per μm³ by 5 eV. The sphere's plasmon needs ε₁ near −3.5 and a small ε₂.", "From 7.51 eV to 8 eV, the highest that is looked at, ε₁ is negative for one polarisation and positive for another. But to count as hyperbolic it has to be larger in size than ε₂ in both, and no such range is 0.05 eV wide. Within that stretch it comes nearest at 7.89 eV, where ε is −0.12 + 2.5i at 23° from c and 0.13 + 2.6i along b."]}, "run_times": {"this_property": ["r²SCAN single point with independent-particle optics (10 atoms, 360 k-points, 133 bands, k·p interpolation between the k-points): 2.6 min on 4 vCPUs (AMD EPYC)."]}}